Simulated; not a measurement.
{"formula": "LiAlGe", "space_group": "F-43m", "property": "point defect", "of": {"defect": "interstitial H"}, "method": {"name": "r²SCAN supercell at one k-point, searched from several starting structures in PBEsol, corrected for its size, and set against HSE06's band edges", "program": "VASP 6.6.1, with our DFT code for the band edges and the permittivity, and pydefect 0.10.1 for the correction", "known_error": "Hydrogen's levels were 0.07 eV from measured ones on average in eight semiconductors; formation energies were 0.5 eV off for Schottky and Frenkel pairs, nearly all in halides, and a like calculation of neutral oxygen vacancies was 0.8 eV off."}, "notes": ["Charges from +1 to −1 were calculated, in a supercell of 48 atoms whose images lie 10.3 Å apart. There, at one mean-value k-point, away from Γ, VASP relaxed nine defect structures with PBEsol, and then, with r²SCAN, the best at each charge that the defect held. A relaxation stops, often at its first step in the second functional, once it is predicted to gain under 4 meV more in the first or 8 meV in the second, and that gain is counted. One that runs out of steps may have up to 50 meV left. The size correction (after Kumagai and Oba) uses a static permittivity of 16.9.", "H₂ is taken as no richer than at 1000 K and 1 bar, and all else is at 0 K.", "Only its likeliest places were calculated, so a lower one may have been missed. Only the nearest neighbours are listed, so longer bonds may be left out."], "caution": "The crystal's structure or ground state is in some doubt; see the notes after the results.", "values": {"host_band_gap_eV": 0.42, "stable_charges": [1, -1], "transition_levels": [{"charges": "+1/-1", "above_valence_band_eV": 0.18, "below_conduction_band_eV": 0.24}], "formation_energy_with_fermi_level_at_valence_band_top_eV": {"+1": 1.82, "-1": 2.19}, "formation_energy_with_fermi_level_in_mid_gap_eV": 1.98, "growth_for_these_energies": {"favours_the_defect": "most", "chemical_potentials_from_elements_at_0_K_eV": {"H": -0.71}, "in_equilibrium_with": ["H₂ gas at 1000 K and 1 bar"]}}, "structure": {"cell": {"a": 5.968}, "sites": [["Li", "4a", 0, 0, 0], ["Al", "4b", 0.5, 0.5, 0.5], ["Ge", "4c", 0.25, 0.25, 0.25]], "relaxed_in": "r²SCAN", "starting_structure": "a measured one from the Crystallography Open Database"}, "ground_state": {"method": "r²SCAN", "program": "our DFT code", "energy_above_hull_meV_per_atom": 0, "magnetic_order": "none"}, "notes_on_the_results": {"notes": ["Aligned by the mean electrostatic potential, HSE06's valence-band top lies 0.14 eV below r²SCAN's, and its conduction-band bottom level with r²SCAN's, whose gap is 0.28 eV with the supercell's settings. Unless it is said below, a deep level stays put while those edges move, so its depth changes by that edge's shift.", "The level (+1/−1) takes more than one electron at once (negative U), and there the charge 0 lies 0.16 eV higher by a hydrogen-like estimate.", "At a charge of +1, it has 1 Ge at 1.68 Å and 1 Al at 1.77 Å. At a charge of −1, it has 1 Al at 1.80 Å and 1 Li at 2.25 Å.", "The remaining notes are on the crystal's structure and ground state.", "Learned potentials relaxed some other structures of this formula and put them higher, and DFT didn't calculate them, so one may still be lower.", "In r²SCAN, a gap as narrow as this crystal's is often half the real one, or less."]}, "run_times": {"this_property": ["Our DFT code, r²SCAN single point (3 atoms, 6×6×6 k-mesh): 4 s on 4 vCPUs (AMD EPYC).", "Our DFT code, HSE06 single point with band energies (3 atoms, 7×7×7 k-mesh, bands at 2 k-points): 19 s on 16 vCPUs (AMD EPYC).", "Our DFT code, r²SCAN single point with band energies (3 atoms, 7×7×7 k-mesh, bands at 4 k-points): 5 s on 4 vCPUs (AMD EPYC).", "Our DFT code, r²SCAN DFPT Γ-point phonons, permittivity and Born charges with their ground state (3 atoms, 7×7×7 k-mesh, 10×10×10 k-mesh for the density and further k-points of its own for the field's response): 20 s on 4 vCPUs (AMD EPYC).", "pydefect, finite-size charge corrections, 9 runs: 2 s each on 4 vCPUs, summing to 18 s.", "Its runs, timed or not, include those on the perfect crystal, and any on an element, but not those behind its hull of competing phases."]}}